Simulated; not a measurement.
{"material": "amorphous SiO₂/largely crystalline HfO₂ with an oxide layer of 75% Dy and 25% Na", "family": "dipole layers between amorphous silica and largely crystalline hafnia", "design": {"dopant": "Na", "codopant": "Dy", "share": 75}, "added_cations_1e14_per_cm2": {"Dy": 5.44, "Na": 1.81}, "method": "Learned potentials made this structure. NEP89 quenched the two films, and PET-MAD relaxed them, and then, with every mass set to 25 u, melted the middle of the stack at 5000 K, held it at 3200 K for 4.5 ps, cooled it to 1400 K in 9 ps and then to 100 K, and relaxed it. r²SCAN in our DFT code at 500 eV (PAW, Γ point, dipole correction) then relaxed it for up to 12 steps, towards 0.12 eV/Å. Atoms tagged 0 stayed where the potentials put them, and those tagged 2 moved as one body. The undoped stacks' and crystalline oxides' values were calculated beforehand in our DFT code, with the same PAW files. A threshold shift is the vacuum step of a blank, which is the same stack with a layer of HfO₂, less this stack's. The learned potential is poor for open 4f shells, so it melted Y in place of Dy, and only the DFT relaxation tells the two apart. There Dy is trivalent, with its 4f electrons held in the core, so their levels are left out of the gap.", "check_against_measurements": "This method missed its check: for six elements, differences between mean shifts were 0.32 V off, where 0.25 was allowed and predicting no change gives 0.44. That supports a large change's direction, and not its size. The other quantities are unchecked. Measured with Dy alone, in other stacks: about −0.25 V from a 1 nm cap, of which an unknown share reached the interface (Van Elshocht et al., Journal of Vacuum Science and Technology B 27, 209, 2009). No measured shift was compared for Na.", "limits": "There is no silicon channel, gate metal or fixed charge, and the layer was put at the interface by hand. The potentials have no explicit long-range electrostatics. PET-MAD's energies favour large dipoles more than r²SCAN's do, so it probably exaggerates differences between layers. The slab's free faces can set its gap. The melt's height is fixed by an assumed volume for each oxide, which the added thickness mostly repeats.", "note": "This is one small glass. Its step scatters from glass to glass by 0.6 to 1.2 V, depending on the layer, so only the mean of many is a prediction. A state's shares are as our DFT code divides it among the atoms, and another division would give other shares.", "caution": "Some of these results are doubtful; see the notes after them.", "zero_of_the_shifts": "The blank only adds HfO₂ to HfO₂, which should shift nothing, yet its vacuum step lies 0.26 ± 0.05 V from that of the stack with no layer, for an unknown cause. So the zero of these shifts is unsure by about that much, and those from the blank were mostly more negative than the measured ones.", "threshold_shift_of_all_cells_V": {"mean": -0.84, "standard_error": 0.089, "cells": 127, "mean_from_the_stack_with_no_layer": -0.579}, "r2SCAN": {"vacuum_step_hafnia_less_silica_eV": -0.264, "slab_gap_eV": 3.624, "highest_filled_state_shares": {"O": 0.95, "Si": 0.04, "Hf": 0.0, "Dy": 0.0, "Na": 0.01}, "lowest_empty_state_shares": {"O": 0.48, "Si": 0.03, "Hf": 0.4, "Dy": 0.09, "Na": 0.0}, "threshold_shift_V": -0.702, "largest_force_left_eV_per_angstrom": 0.095, "dopants": {"Dy": {"effective_coordination_number": 5.12, "oxygen_bond_angstrom": 2.267, "share_of_its_oxygens_on_Si": 0.67, "share_of_its_oxygens_on_Hf": 0.63}, "Na": {"effective_coordination_number": 3.76, "oxygen_bond_angstrom": 2.405, "share_of_its_oxygens_on_Si": 1.0, "share_of_its_oxygens_on_Hf": 0.0}}, "Si_O_Si_bridges": 38, "oxygens_on_one_Si": 20, "O_O_bonds": 0}, "HSE06_on_that_structure": {"vacuum_step_hafnia_less_silica_eV": -0.33, "slab_gap_eV": 4.742}, "structure_from_the_learned_potentials": {"cell_angstrom": [10.5, 10.5, 29.0], "elements": "O Si Si Si O O O Si O O O O O O O Si O O Si Si O O Si O O Si O O Si O Si O Si O Si O O O Si O O O O O Si Si O O O Si O O O O Si O O Si O O O O O Si O Si O Si Si Si O O O O Hf O O O Hf Hf O Hf O Hf Hf O O Hf O O O O Hf O O O O Hf Hf O O O Hf O O Hf O O O O Hf O Hf Hf O O Hf Hf Hf O O O O O O O O O Hf O O Hf Hf Hf Hf O O O O Hf O O O O Dy Dy Dy O O O O O Dy O Na O O O O Dy Dy Na", "tags": "000101011001010100111011011100010111100000010000100101010111101011000101121212111112222212121112122222221121222112121211212212111121221211222111111111111111111111", "positions_angstrom": [[7.743, 0.365, 5.594], [9.655, 6.299, 8.213], [7.18, 1.645, 6.469], [8.55, 5.92, 10.961], [1.966, 5.513, 5.796], [8.46, 1.065, 14.55], [10.245, 7.582, 7.428], [3.724, 9.472, 13.666], [2.851, 4.113, 9.761], [6.762, 8.245, 5.4], [7.498, 1.3, 8.047], [10.404, 2.6, 10.522], [8.402, 5.485, 7.562], [8.654, 9.593, 12.29], [0.429, 5.288, 8.135], [9.19, 4.873, 13.585], [3.124, 0.401, 6.821], [3.268, 7.054, 7.559], [10.099, 1.333, 14.718], [1.946, 1.389, 12.595], [7.16, 6.594, 11.22], [9.973, 4.476, 5.843], [3.325, 5.366, 10.735], [2.383, 8.547, 14.194], [5.882, 6.712, 7.387], [6.35, 4.456, 14.892], [10.335, 5.22, 14.622], [7.198, 10.071, 10.146], [1.796, 0.036, 7.691], [5.55, 1.588, 6.27], [4.544, 6.226, 8.145], [4.336, 8.595, 12.452], [3.195, 3.532, 8.237], [9.398, 6.655, 9.763], [9.055, 2.98, 11.328], [9.481, 6.015, 12.378], [7.923, 9.544, 16.531], [1.057, 1.199, 8.585], [6.973, 10.341, 8.596], [4.412, 6.795, 5.26], [4.245, 4.676, 7.763], [9.366, 8.758, 5.408], [4.045, 2.17, 8.346], [6.888, 7.936, 14.298], [7.913, 9.271, 5.989], [8.308, 4.665, 6.165], [7.144, 5.593, 5.362], [2.264, 9.379, 8.736], [5.685, 3.097, 14.178], [2.872, 6.86, 5.981], [5.365, 10.351, 8.238], [4.324, 6.335, 9.768], [7.734, 9.245, 7.638], [1.717, 0.795, 11.091], [6.051, 6.814, 5.775], [8.124, 1.656, 11.395], [7.751, 3.126, 6.139], [8.462, 0.072, 11.073], [3.488, 7.855, 19.49], [9.338, 3.44, 12.865], [5.193, 5.554, 14.636], [1.903, 3.441, 7.225], [8.425, 4.315, 10.634], [0.908, 4.65, 6.702], [2.074, 6.212, 11.349], [3.116, 1.738, 16.555], [0.64, 10.018, 6.72], [0.274, 8.526, 6.228], [4.538, 0.976, 7.388], [0.502, 1.151, 10.068], [1.712, 7.989, 5.59], [9.802, 0.064, 10.148], [7.195, 7.009, 17.16], [2.246, 5.767, 21.918], [8.517, 2.515, 19.785], [10.22, 2.272, 21.712], [7.228, 1.878, 18.044], [2.247, 9.268, 21.921], [5.617, 3.371, 18.223], [3.356, 6.5, 18.178], [0.478, 8.834, 17.737], [0.251, 5.541, 19.518], [3.601, 0.564, 19.489], [3.713, 9.266, 23.319], [6.377, 0.523, 22.217], [7.493, 2.274, 21.919], [4.965, 5.772, 21.734], [6.377, 7.521, 22.217], [8.67, 8.766, 18.974], [5.008, 0.52, 23.691], [4.064, 3.339, 19.316], [7.823, 4.023, 23.735], [7.438, 10.313, 18.502], [6.92, 4.049, 19.722], [1.122, 0.556, 20.111], [7.49, 9.273, 21.922], [5.183, 5.49, 18.119], [3.713, 2.266, 23.319], [8.97, 2.271, 23.299], [10.262, 7.522, 23.666], [7.822, 0.524, 23.734], [10.218, 5.77, 21.712], [3.712, 5.766, 23.316], [4.965, 9.272, 21.736], [0.727, 7.51, 20.081], [9.088, 7.836, 17.185], [2.565, 7.516, 23.735], [10.318, 2.57, 15.681], [2.565, 4.016, 23.734], [5.008, 7.518, 23.692], [1.133, 0.516, 22.2], [3.05, 0.372, 13.196], [0.007, 9.451, 19.628], [1.133, 4.016, 22.197], [3.336, 7.702, 16.658], [2.564, 0.516, 23.74], [7.009, 6.163, 18.975], [8.97, 5.77, 23.299], [2.477, 2.203, 19.638], [4.715, 1.917, 16.916], [10.263, 4.018, 23.668], [2.907, 2.78, 15.3], [10.26, 0.521, 23.667], [5.008, 4.02, 23.693], [5.635, 9.486, 17.912], [4.966, 2.273, 21.736], [6.356, 0.267, 20.122], [2.644, 0.214, 16.351], [4.65, 9.48, 19.686], [6.318, 7.571, 20.06], [2.248, 2.265, 21.921], [3.742, 3.952, 13.729], [1.132, 7.517, 22.197], [8.969, 9.271, 23.299], [1.51, 9.132, 16.018], [7.492, 5.772, 21.92], [6.667, 3.834, 16.349], [9.105, 6.249, 18.546], [7.823, 7.521, 23.734], [6.377, 4.022, 22.218], [10.218, 9.271, 21.712], [1.422, 3.98, 20.16], [9.134, 0.672, 19.405], [2.104, 2.438, 17.647], [1.247, 6.636, 13.401], [6.566, 1.549, 15.607], [5.615, 8.206, 16.083], [10.221, 7.835, 15.422], [0.096, 10.369, 15.266], [9.665, 3.793, 19.075], [4.853, 9.859, 14.783], [4.282, 5.044, 12.036], [8.648, 9.219, 14.348], [7.668, 5.008, 14.116], [3.718, 9.737, 10.356], [1.541, 5.591, 17.899], [2.623, 2.845, 12.553], [2.42, 5.242, 14.451], [0.502, 1.406, 13.333], [5.755, 6.94, 12.746], [1.184, 4.1, 16.078], [1.555, 7.486, 9.386]]}, "structure_after_r2SCAN": {"cell_angstrom": [10.5, 10.5, 29.0], "elements": "O Si Si Si O O O Si O O O O O O O Si O O Si Si O O Si O O Si O O Si O Si O Si O Si O O O Si O O O O O Si Si O O O Si O O O O Si O O Si O O O O O Si O Si O Si Si Si O O O O Hf O O O Hf Hf O Hf O Hf Hf O O Hf O O O O Hf O O O O Hf Hf O O O Hf O O Hf O O O O Hf O Hf Hf O O Hf Hf Hf O O O O O O O O O Hf O O Hf Hf Hf Hf O O O O Hf O O O O Dy Dy Dy O O O O O Dy O Na O O O O Dy Dy Na", "tags": "000101011001010100111011011100010111100000010000100101010111101011000101121212111112222212121112122222221121222112121211212212111121221211222111111111111111111111", "positions_angstrom": [[7.743, 0.365, 5.594], [9.655, 6.299, 8.213], [7.18, 1.645, 6.469], [8.619, 5.834, 10.958], [1.966, 5.513, 5.796], [8.554, 0.833, 14.5], [10.245, 7.582, 7.428], [3.861, 9.348, 13.613], [2.847, 4.096, 9.753], [6.762, 8.245, 5.4], [7.498, 1.3, 8.047], [10.472, 2.509, 10.547], [8.402, 5.485, 7.562], [8.702, 9.511, 12.216], [0.429, 5.288, 8.135], [9.263, 4.735, 13.574], [3.124, 0.401, 6.821], [3.268, 7.054, 7.559], [10.174, 1.128, 14.709], [2.021, 1.244, 12.571], [7.21, 6.484, 11.167], [9.973, 4.476, 5.843], [3.342, 5.331, 10.728], [2.549, 8.378, 14.115], [5.882, 6.712, 7.387], [6.432, 4.262, 14.84], [10.417, 5.026, 14.615], [7.186, 10.041, 10.136], [1.796, 0.036, 7.691], [5.55, 1.588, 6.27], [4.544, 6.226, 8.145], [4.483, 8.516, 12.373], [3.195, 3.532, 8.237], [9.447, 6.622, 9.776], [9.107, 2.898, 11.307], [9.532, 5.904, 12.383], [8.08, 9.199, 16.404], [1.057, 1.199, 8.585], [6.973, 10.341, 8.596], [4.412, 6.795, 5.26], [4.245, 4.676, 7.763], [9.366, 8.758, 5.408], [4.045, 2.17, 8.346], [6.99, 7.743, 14.169], [7.913, 9.271, 5.989], [8.308, 4.665, 6.165], [7.144, 5.593, 5.362], [2.264, 9.379, 8.736], [5.765, 2.932, 14.072], [2.872, 6.86, 5.981], [5.365, 10.351, 8.238], [4.33, 6.322, 9.767], [7.734, 9.245, 7.638], [1.732, 0.64, 11.078], [6.051, 6.814, 5.775], [8.15, 1.595, 11.349], [7.751, 3.126, 6.139], [8.48, 0.013, 11.032], [3.672, 7.541, 19.364], [9.402, 3.314, 12.844], [5.283, 5.379, 14.602], [1.903, 3.441, 7.225], [8.509, 4.239, 10.603], [0.908, 4.65, 6.702], [2.11, 6.175, 11.359], [3.219, 1.508, 16.436], [0.64, 10.018, 6.72], [0.274, 8.526, 6.228], [4.538, 0.976, 7.388], [0.53, 1.061, 10.069], [1.712, 7.989, 5.59], [9.804, 0.003, 10.082], [7.329, 6.696, 17.014], [2.436, 5.406, 21.788], [8.651, 2.16, 19.664], [10.409, 1.911, 21.581], [7.336, 1.552, 17.884], [2.437, 8.907, 21.791], [5.731, 3.064, 18.143], [3.494, 6.21, 18.042], [0.631, 8.484, 17.608], [0.389, 5.203, 19.412], [3.765, 0.239, 19.337], [3.902, 8.905, 23.188], [6.567, 0.162, 22.086], [7.682, 1.914, 21.789], [5.154, 5.412, 21.604], [6.567, 7.16, 22.087], [8.825, 8.435, 18.812], [5.197, 0.159, 23.561], [4.188, 2.999, 19.23], [8.012, 3.662, 23.605], [7.602, 10.002, 18.333], [7.052, 3.697, 19.625], [1.289, 0.185, 19.973], [7.679, 8.912, 21.791], [5.294, 5.173, 18.018], [3.902, 1.905, 23.188], [9.159, 1.911, 23.169], [10.451, 7.161, 23.536], [8.011, 0.164, 23.604], [10.408, 5.41, 21.581], [3.901, 5.406, 23.186], [5.154, 8.911, 21.605], [0.892, 7.163, 19.949], [9.231, 7.508, 17.045], [2.754, 7.155, 23.605], [10.373, 2.352, 15.685], [2.754, 3.656, 23.604], [5.198, 7.157, 23.562], [1.322, 0.156, 22.069], [3.157, 0.235, 13.136], [0.147, 9.099, 19.507], [1.322, 3.656, 22.066], [3.503, 7.426, 16.539], [2.754, 0.155, 23.609], [7.165, 5.811, 18.817], [9.159, 5.41, 23.169], [2.602, 1.859, 19.517], [4.807, 1.667, 16.799], [10.452, 3.657, 23.537], [3.008, 2.572, 15.198], [10.45, 0.16, 23.537], [5.198, 3.659, 23.562], [5.796, 9.169, 17.795], [5.155, 1.912, 21.605], [6.554, -0.083, 19.99], [2.765, -0.014, 16.209], [4.82, 9.172, 19.564], [6.534, 7.207, 19.92], [2.437, 1.904, 21.79], [3.821, 3.789, 13.664], [1.322, 7.157, 22.066], [9.158, 8.91, 23.169], [1.623, 8.922, 15.919], [7.681, 5.411, 21.79], [6.753, 3.575, 16.264], [9.264, 5.918, 18.387], [8.012, 7.16, 23.603], [6.567, 3.661, 22.087], [10.407, 8.91, 21.581], [1.552, 3.633, 20.027], [9.306, 0.348, 19.229], [2.209, 2.17, 17.539], [1.305, 6.499, 13.45], [6.602, 1.309, 15.47], [5.742, 7.941, 15.974], [10.4, 7.616, 15.213], [0.194, 10.164, 15.227], [9.768, 3.474, 18.984], [5.007, 9.72, 14.721], [4.32, 4.937, 11.987], [8.763, 8.997, 14.246], [7.745, 4.856, 14.097], [3.742, 9.692, 10.381], [1.683, 5.291, 17.792], [2.698, 2.699, 12.474], [2.503, 5.05, 14.414], [0.598, 1.263, 13.339], [5.792, 6.79, 12.67], [1.285, 3.863, 16.018], [1.566, 7.472, 9.426]]}, "notes_on_the_results": {"known_limit": "Where our DFT code holds a lanthanide's 4f shell in the core, it uses pslibrary's PAW files with an added f projector. That projector was set by agreement with VASP, so a repeat in VASP isn't wholly independent. "}, "run_times": ["melt and quench of 2 cells with the learned potential PET-MAD, 64 runs (162 atoms): 2,286 to 7,151 s each on 4 vCPUs (AMD EPYC, Intel Xeon).", "r²SCAN relaxation in our DFT code, 127 runs (162 atoms): 120 to 1,140 s each on 16 vCPUs (AMD EPYC, Intel Xeon).", "HSE06 single point in our DFT code, 4 runs (162 atoms): 818 to 1,476 s each on 16 vCPUs (Intel Xeon)."]}